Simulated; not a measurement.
{"material": "amorphous SiO₂/largely crystalline HfO₂ with an oxide layer of 75% U and 25% Yb", "family": "dipole layers between amorphous silica and largely crystalline hafnia", "design": {"dopant": "U", "codopant": "Yb", "share": 25}, "added_cations_1e14_per_cm2": {"U": 5.44, "Yb": 1.81}, "method": "Learned potentials made this structure. NEP89 quenched the two films, and PET-MAD relaxed them, and then, with every mass set to 25 u, melted the middle of the stack at 5000 K, held it at 3200 K for 4.5 ps, cooled it to 1400 K in 9 ps and then to 100 K, and relaxed it. r²SCAN in VASP at 420 eV (PAW, Γ point, dipole correction) then relaxed it for up to 12 steps, towards 0.12 eV/Å. Atoms tagged 0 stayed where the potentials put them, and those tagged 2 moved as one body. A threshold shift is the vacuum step of a blank, which is the same stack with a layer of HfO₂, less this stack's. The learned potential is poor for open 4f shells, so it melted Lu in place of Yb, and only the DFT relaxation tells the two apart. There Yb is trivalent, with its 4f electrons held in the core, so their levels are left out of the gap. Our DFT code has no PAW file of Eu, Gd or Yb with 4f in the core, so VASP calculated these cells. The undoped ones are our DFT code's.", "check_against_measurements": "This method missed its check: for six elements, differences between mean shifts were 0.32 V off, where 0.25 was allowed and predicting no change gives 0.44. That supports a large change's direction, and not its size. The other quantities are unchecked. No measured shift was compared for U. No measured shift was compared for Yb.", "limits": "There is no silicon channel, gate metal or fixed charge, and the layer was put at the interface by hand. The potentials have no explicit long-range electrostatics. PET-MAD's energies favour large dipoles more than r²SCAN's do, so it probably exaggerates differences between layers. The slab's free faces can set its gap. The melt's height is fixed by an assumed volume for each oxide, which the added thickness mostly repeats.", "note": "This is one small glass. Its step scatters from glass to glass by 0.6 to 1.2 V, depending on the layer, so only the mean of many is a prediction. A state's shares are of its weight inside VASP's PAW spheres, and another division would give other shares.", "zero_of_the_shifts": "The blank only adds HfO₂ to HfO₂, which should shift nothing, yet its vacuum step lies 0.26 ± 0.05 V from that of the stack with no layer, for an unknown cause. So the zero of these shifts is unsure by about that much, and those from the blank were mostly more negative than the measured ones. This layer's mean shift is negative from the blank and positive from the stack with no layer, so the calculation doesn't show which way it moves a threshold.", "threshold_shift_of_all_cells_V": {"mean": -0.079, "standard_error": 0.065, "cells": 127, "mean_from_the_stack_with_no_layer": 0.186}, "r2SCAN": {"vacuum_step_hafnia_less_silica_eV": -1.151, "slab_gap_eV": 1.417, "highest_filled_state_shares": {"Si": 0.0, "O": 0.94, "Hf": 0.06, "U": 0.0, "Yb": 0.0}, "lowest_empty_state_shares": {"Si": 0.0, "O": 0.03, "Hf": 0.01, "U": 0.97, "Yb": 0.0}, "threshold_shift_V": 0.53, "largest_force_left_eV_per_angstrom": 0.254, "dopants": {"U": {"effective_coordination_number": 5.11, "oxygen_bond_angstrom": 2.047, "share_of_its_oxygens_on_Si": 0.42, "share_of_its_oxygens_on_Hf": 0.35}, "Yb": {"effective_coordination_number": 5.08, "oxygen_bond_angstrom": 2.209, "share_of_its_oxygens_on_Si": 0.5, "share_of_its_oxygens_on_Hf": 0.42}}, "Si_O_Si_bridges": 37, "oxygens_on_one_Si": 22, "O_O_bonds": 0}, "structure_from_the_learned_potentials": {"cell_angstrom": [10.5, 10.5, 31.0], "elements": "Si O O Si Si O O O O Si O O O Si O Si O Si O O O O Si O Si Si Si Si O O Si O O O Si Si Si Si O O O O Si O O O Si O O O O O O O O Si O O O O O O O O O Si O Si O Si O Si O O O Hf O O Hf O Hf Hf Hf O O Hf Hf O Hf O O O Hf O Hf O O O O O Hf Hf O O Hf O Hf O O O O O O Hf Hf O O Hf O O O O O Hf O Hf O O O Hf O Hf O O O Hf Hf O O Hf O O O O O O O O U O O O Yb O O O Yb U O O O O O O O U O U O O U U O", "tags": "01111010111010101101110001110011001101001000010100111111110111100010000121221121212121122221121111212221221111211112212212112222221221121211212111111111111111111111111111111", "positions_angstrom": [[6.169, 8.598, 8.821], [9.948, 10.065, 12.746], [9.687, 3.128, 10.162], [9.123, 9.92, 11.357], [5.299, 0.536, 17.214], [3.147, 6.063, 7.062], [2.372, 5.052, 11.122], [7.966, 6.501, 6.318], [5.637, 8.134, 10.301], [7.971, 6.006, 13.048], [5.62, 7.931, 15.837], [3.481, 0.656, 8.482], [7.609, 9.259, 11.751], [1.668, 5.991, 7.752], [0.26, 6.238, 14.899], [1.436, 3.488, 6.453], [3.597, 6.362, 13.54], [2.663, 2.343, 13.544], [7.749, 8.847, 9.012], [2.931, 3.826, 14.252], [5.156, 1.038, 10.513], [3.253, 7.593, 11.31], [9.06, 3.06, 6.798], [9.16, 4.525, 7.443], [2.323, 1.757, 8.669], [8.817, 3.328, 11.568], [6.474, 4.42, 15.008], [2.057, 6.589, 10.846], [2.502, 4.258, 5.44], [5.231, 5.897, 5.662], [8.791, 7.822, 9.686], [8.601, 4.877, 12.09], [0.892, 1.212, 9.191], [1.892, 6.64, 9.232], [6.802, 7.859, 11.389], [9.619, 0.795, 17.252], [6.396, 6.218, 6.806], [3.535, 7.844, 12.891], [6.425, 4.864, 7.743], [9.197, 1.808, 7.832], [2.278, 8.616, 13.564], [5.918, 7.503, 7.661], [6.14, 3.351, 7.166], [2.119, 2.193, 7.117], [5.834, 2.175, 8.236], [2.901, 2.976, 9.541], [3.899, 4.96, 6.089], [4.81, 8.837, 13.156], [10.445, 3.09, 5.858], [4.702, 3.563, 6.417], [3.008, 8.164, 17.127], [2.156, 2.646, 12.021], [0.834, 6.994, 11.864], [9.39, 2.462, 12.762], [8.092, 9.446, 15.026], [2.995, 3.592, 11.026], [4.548, 3.648, 11.475], [9.073, 0.652, 10.309], [7.493, 2.953, 6.283], [5.067, 5.186, 15.294], [7.913, 6.923, 10.689], [9.856, 8.723, 10.481], [1.623, 1.433, 14.273], [9.209, 6.753, 8.65], [0.376, 6.528, 6.831], [5.028, 0.92, 8.9], [6.361, 1.488, 17.967], [9.854, 1.72, 9.314], [5.696, 10.062, 8.4], [9.309, 6.097, 7.201], [1.32, 4.409, 7.812], [3.559, 5.246, 14.714], [7.377, 10.152, 23.743], [0.261, 8.863, 15.357], [2.123, 2.417, 25.508], [5.627, 3.788, 24.033], [10.077, 7.94, 19.425], [5.354, 9.659, 18.106], [3.879, 6.372, 25.136], [2.21, 1.088, 21.957], [2.127, 3.787, 24.035], [3.646, 7.396, 21.465], [9.126, 9.038, 24.036], [5.458, 6.333, 21.175], [5.63, 5.226, 25.559], [7.246, 2.401, 21.394], [0.551, 2.414, 21.378], [7.375, 7.626, 23.551], [0.379, 6.373, 25.136], [0.374, 7.625, 23.551], [9.127, 7.668, 25.509], [5.623, 1.114, 21.597], [5.565, 10.034, 20.186], [5.629, 10.477, 25.558], [2.057, 1.554, 17.833], [4.119, 3.541, 19.86], [2.192, 8.778, 21.935], [8.844, 8.772, 21.832], [2.124, 7.667, 25.511], [6.863, 3.819, 16.415], [2.126, 9.037, 24.037], [7.379, 6.373, 25.135], [3.872, 7.625, 23.552], [7.684, 0.582, 20.412], [0.377, 1.124, 25.133], [0.377, 10.151, 23.745], [9.676, 5.736, 19.294], [2.697, 5.747, 15.971], [1.786, 3.666, 17.665], [9.208, 4.584, 17.761], [0.373, 2.375, 23.549], [3.876, 8.662, 19.952], [2.39, 6.096, 20.848], [2.308, 4.491, 19.68], [7.226, 7.452, 21.476], [9.127, 10.476, 25.559], [3.87, 2.375, 23.55], [5.623, 4.914, 19.792], [0.379, 4.902, 23.746], [2.128, 10.476, 25.56], [8.076, 5.97, 20.46], [5.624, 2.418, 25.504], [3.867, 0.696, 19.981], [3.876, 2.208, 21.429], [2.13, 5.225, 25.56], [3.877, 1.124, 25.134], [9.124, 2.418, 25.505], [3.877, 4.901, 23.745], [5.625, 7.668, 25.507], [9.127, 3.789, 24.033], [5.642, 8.832, 21.889], [7.378, 1.124, 25.132], [3.876, 10.151, 23.746], [9.411, 1.684, 18.592], [0.593, 0.933, 16.596], [5.626, 9.039, 24.034], [2.202, 10.174, 20.534], [7.372, 2.377, 23.548], [5.689, 3.673, 21.855], [7.85, 2.843, 17.75], [9.128, 5.227, 25.559], [7.229, 8.623, 19.792], [7.378, 4.904, 23.743], [0.286, 4.396, 20.168], [7.307, 2.83, 11.156], [9.382, 9.753, 17.716], [7.112, 3.498, 19.597], [8.962, 7.279, 13.265], [6.429, 9.338, 14.335], [6.557, 6.894, 12.685], [3.842, 5.751, 18.762], [0.725, 6.311, 17.848], [10.07, 1.364, 14.322], [5.628, 0.178, 15.675], [8.653, 1.518, 16.175], [6.726, 0.621, 13.192], [0.796, 8.516, 17.453], [5.738, 2.108, 12.244], [4.112, 1.602, 13.388], [6.161, 6.301, 18.218], [9.127, 3.04, 21.842], [6.281, 3.361, 13.819], [7.629, 5.45, 14.522], [0.078, 0.341, 20.801], [0.053, 3.453, 15.285], [0.669, 4.878, 16.316], [1.582, 10.139, 18.609], [0.317, 8.024, 13.616], [2.203, 3.62, 21.838], [1.767, 2.247, 19.705], [9.086, 9.672, 19.958], [4.63, 7.286, 17.491], [3.828, 1.238, 17.167]]}, "structure_after_r2SCAN": {"cell_angstrom": [10.5, 10.5, 31.0], "elements": "Si O O Si Si O O O O Si O O O Si O Si O Si O O O O Si O Si Si Si Si O O Si O O O Si Si Si Si O O O O Si O O O Si O O O O O O O O Si O O O O O O O O O Si O Si O Si O Si O O O Hf O O Hf O Hf Hf Hf O O Hf Hf O Hf O O O Hf O Hf O O O O O Hf Hf O O Hf O Hf O O O O O O Hf Hf O O Hf O O O O O Hf O Hf O O O Hf O Hf O O O Hf Hf O O Hf O O O O O O O O U O O O Yb O O O Yb U O O O O O O O U O U O O U U O", "tags": "01111010111010101101110001110011001101001000010100111111110111100010000121221121212121122221121111212221221111211112212212112222221221121211212111111111111111111111111111111", "positions_angstrom": [[6.169, 8.598, 8.821], [9.94, 10.012, 12.784], [9.667, 3.113, 10.182], [9.134, 9.893, 11.372], [5.31, 0.525, 17.29], [3.147, 6.063, 7.062], [2.406, 5.018, 11.117], [7.966, 6.501, 6.318], [5.636, 8.134, 10.303], [7.93, 5.964, 13.047], [5.671, 7.899, 15.94], [3.481, 0.656, 8.482], [7.617, 9.243, 11.762], [1.668, 5.991, 7.752], [0.216, 6.294, 15.016], [1.436, 3.488, 6.453], [3.616, 6.279, 13.598], [2.66, 2.238, 13.48], [7.749, 8.847, 9.012], [3.071, 3.684, 14.152], [5.164, 1.011, 10.518], [3.25, 7.533, 11.354], [9.06, 3.06, 6.798], [9.16, 4.525, 7.443], [2.323, 1.757, 8.669], [8.832, 3.282, 11.609], [6.466, 4.34, 15.062], [2.054, 6.549, 10.85], [2.502, 4.258, 5.44], [5.231, 5.897, 5.662], [8.79, 7.817, 9.685], [8.566, 4.832, 12.098], [0.892, 1.212, 9.191], [1.892, 6.64, 9.232], [6.798, 7.852, 11.391], [9.607, 0.689, 17.278], [6.396, 6.218, 6.806], [3.538, 7.752, 12.938], [6.425, 4.864, 7.743], [9.197, 1.808, 7.832], [2.265, 8.507, 13.626], [5.918, 7.503, 7.661], [6.14, 3.351, 7.166], [2.119, 2.193, 7.117], [5.834, 2.175, 8.236], [2.93, 2.974, 9.528], [3.899, 4.96, 6.089], [4.807, 8.737, 13.195], [10.445, 3.09, 5.858], [4.702, 3.563, 6.417], [3.064, 7.993, 17.252], [2.128, 2.586, 11.977], [0.833, 6.918, 11.902], [9.449, 2.443, 12.803], [8.095, 9.379, 15.131], [3.009, 3.55, 11.027], [4.555, 3.558, 11.532], [9.104, 0.631, 10.325], [7.493, 2.953, 6.283], [5.046, 5.065, 15.38], [7.911, 6.912, 10.69], [9.865, 8.695, 10.497], [1.607, 1.385, 14.263], [9.209, 6.753, 8.65], [0.376, 6.528, 6.831], [5.028, 0.92, 8.9], [6.367, 1.52, 17.983], [9.854, 1.72, 9.314], [5.696, 10.062, 8.4], [9.309, 6.097, 7.201], [1.32, 4.409, 7.812], [3.573, 5.105, 14.712], [7.473, 10.016, 23.769], [0.299, 8.89, 15.362], [2.22, 2.28, 25.535], [5.724, 3.652, 24.06], [10.209, 7.876, 19.517], [5.461, 9.653, 18.183], [3.975, 6.236, 25.162], [2.194, 0.977, 22.083], [2.223, 3.65, 24.062], [3.814, 7.238, 21.499], [9.223, 8.902, 24.062], [5.605, 6.136, 21.294], [5.726, 5.09, 25.586], [7.323, 2.287, 21.436], [0.601, 2.358, 21.45], [7.472, 7.49, 23.578], [0.475, 6.237, 25.162], [0.47, 7.489, 23.578], [9.223, 7.532, 25.535], [5.722, 0.996, 21.607], [5.677, 9.893, 20.258], [5.725, 10.34, 25.585], [2.007, 1.46, 17.88], [4.191, 3.282, 19.961], [2.381, 8.649, 21.879], [8.93, 8.67, 21.858], [2.22, 7.53, 25.537], [6.98, 3.824, 16.471], [2.222, 8.901, 24.064], [7.475, 6.237, 25.162], [3.968, 7.489, 23.579], [7.711, 0.459, 20.384], [0.474, 0.988, 25.16], [0.473, 10.015, 23.772], [9.838, 5.651, 19.439], [2.577, 5.498, 15.916], [1.768, 3.538, 17.75], [9.282, 4.518, 17.911], [0.47, 2.239, 23.576], [4.322, 8.158, 19.805], [2.604, 5.928, 20.835], [2.451, 4.3, 19.712], [7.311, 7.288, 21.539], [9.223, 10.34, 25.586], [3.967, 2.239, 23.576], [5.641, 4.715, 19.898], [0.475, 4.766, 23.773], [2.224, 10.339, 25.586], [8.312, 5.872, 20.64], [5.721, 2.282, 25.531], [3.863, 0.312, 20.227], [3.911, 1.974, 21.518], [2.226, 5.089, 25.587], [3.974, 0.988, 25.16], [9.221, 2.282, 25.531], [3.974, 4.765, 23.772], [5.721, 7.531, 25.534], [9.224, 3.653, 24.06], [5.708, 8.683, 21.932], [7.474, 0.988, 25.158], [3.973, 10.015, 23.772], [9.462, 1.598, 18.618], [0.581, 0.806, 16.611], [5.723, 8.903, 24.061], [2.044, 10.132, 20.654], [7.469, 2.241, 23.575], [5.791, 3.538, 21.895], [7.899, 2.788, 17.797], [9.225, 5.09, 25.586], [7.323, 8.476, 19.859], [7.474, 4.768, 23.77], [0.43, 4.264, 20.241], [7.322, 2.726, 11.252], [9.397, 9.642, 17.765], [7.184, 3.408, 19.656], [8.94, 7.225, 13.288], [6.396, 9.253, 14.462], [6.544, 6.871, 12.679], [4.001, 5.414, 18.722], [0.776, 6.244, 17.922], [10.068, 1.282, 14.347], [5.58, 0.144, 15.745], [8.64, 1.44, 16.227], [6.716, 0.511, 13.322], [0.86, 8.438, 17.446], [5.74, 2.004, 12.289], [4.066, 1.407, 13.282], [6.264, 6.321, 18.465], [9.19, 2.956, 21.884], [6.25, 3.231, 13.914], [7.568, 5.393, 14.505], [0.033, 0.306, 20.892], [0.044, 3.413, 15.351], [0.625, 4.825, 16.422], [1.593, 10.024, 18.674], [0.297, 7.956, 13.659], [2.308, 3.473, 21.881], [1.849, 2.022, 19.794], [9.122, 9.549, 19.988], [4.748, 7.286, 17.761], [3.811, 1.155, 17.337]]}, "run_times": ["melt and quench of 2 cells with the learned potential PET-MAD, 64 runs (173 atoms): 2,969 to 5,810 s each on 4 vCPUs (AMD EPYC, Intel Xeon).", "r²SCAN relaxation in VASP, 127 runs (173 atoms): 1,730 to 6,597 s each on 16 vCPUs (AMD EPYC, Intel Xeon).", "HSE06 single point in VASP, 4 runs (173 atoms): 1,782 to 3,195 s each on 16 vCPUs (AMD EPYC, Intel Xeon).", "r²SCAN relaxation in VASP, with no result as it passed its time limit: 24,004 s on 16 vCPUs (Intel Xeon)."]}